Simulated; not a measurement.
{"property": "core-level binding energies and their shifts (XPS)", "surface": "amorphous SiO₂ with 4.1 OH per nm²", "species": "What this step leaves on the surface.", "step": "First ligand exchange, on amorphous SiO₂ with 4.1 OH per nm²: Si₂H₆ binds at O–H and loses SiH₃ as SiH₄", "equation": "O–H* + Si₂H₆ → O–SiH₃* + SiH₄", "notation": "A star marks what is bound to the surface. SiH₃ is silyl.", "molecules": ["Si₂H₆, disilane", "SiH₄, silane"], "structure_from": "r²SCAN+rVV10 in our DFT code relaxed it, after a search with a learned potential. In that functional the step's energy is -1.08 eV, where a negative one is downhill. That doesn't show that the step occurs, and the product may have lower forms.", "series": ["Core levels after a step on several surfaces: Si₂H₆ binds at X–H and loses SiH₃ as SiH₄, changing the surface", "Core levels after a step on amorphous SiO₂ with 4.1 OH per nm²: SiH₃L binds at O–H and loses L as HL, changing the ligand L", "Core levels after a step on amorphous SiO₂ with 4.1 OH per nm²: a precursor of Si binds at O–H and loses SiH₃ as SiH₄, changing the rest of the precursor", "Core levels after a step on amorphous SiO₂ with 4.1 OH per nm²: Si₂H₆ binds at O–H and loses L as HL, changing which ligand L reacts"], "slab": "The slab was cut from a glass that the learned potential PET-MAD-S 1.6 quenched from the melt, and that r²SCAN+rVV10 relaxed to zero stress. Its lower part is held, and the cut bonds there are capped with H or OH. That potential chose which silanols to condense, and annealed the top, and r²SCAN+rVV10 then chose among several forms. Here its cell has 60 O, 30 Si and 14 H in all, on 1.45 nm², which makes 0.69 of the added species per nm². This is one patch of 1.5 nm² of one glass, whose sites differ from each other and from other patches'. It has strained small rings, and hollows about 5 Å deep. The clean face is metastable, as a rearranged form of a slab of 101 atoms lies about 1.6 eV lower in r²SCAN+rVV10.", "definition": "A binding energy is the energy that takes one electron out of that atom's core shell, with the other electrons relaxed and the nuclei held, as in the main line of an X-ray photoelectron spectrum (XPS). It counts from the clean face's vacuum level, with the substrate's own lines held where they are on the clean face, as spectra are aligned in practice. A measured spectrum counts from the sample's Fermi level, and so lies several eV lower, so it's the distances between the lines here, the substrate's included, that compare with one. A shift is this line less the other, so that a positive one is a higher binding energy. Its initial-state part is the change in the depth of the shell's Kohn–Sham level without a hole, and its final-state part is the rest, which is negative where the hole is better screened. Satellites, multiplets and vibrations are left out.", "method": "Plane-wave PAW DFT in VASP 6.6.1, in r²SCAN, HSE06 and PBEsol, all on that one structure, with a cutoff of 450 eV, real-space projectors, Gaussian smearing of 0.05 eV, the Γ point, and the Coulomb kernel cut off across the vacuum. The PAW files are O, Si_GW and H. Each energy is the difference of two self-consistent total energies, with and without the hole (ΔSCF). The hole is spherical and has no spin, and the rest of the core is frozen. The runs have no spin. The electron leaves the slab. Our own classical correction turns the thin slab, with a hole in every cell, into a thick solid with one hole. It treats the hole as a charge in a layered dielectric (after Komsa and Pasquarello, Phys. Rev. Lett. 110, 095505, 2013), whose permittivity is the slab's own answer to a field in r²SCAN. With a hole the bands' fillings are held, with few or no empty bands, so VASP's warnings of too few bands and of their order are expected. The energy is minimised until a step gains under 3 meV, or for at most 16 steps (twice, if those still gain over 30), in PBEsol from the ground state's orbitals, and then in each other functional from the last one's. That aims at the state which grows out of the ground state, though where the hole pulls an empty level down, electrons can drift into it. Charges are Bader's, from critic2, and count the hole's own. They're only a rough guide to a shift, since a hole makes its atom's basin swell, and the border between two atoms of one element moves easily. So a species' gain of Bader electrons overstates what the hole draws from the slab, most of all where its atom is bonded to the surface. A bond here is a distance within about 0.4 Å of the sum of two covalent radii. For H that is 0.3 Å, so a line's fragment may be named without an H that bridges to the surface.", "scale": "The calculation gives only differences, so each functional is made to match one measured line of each element, which no shift depends on: Si 2p3/2 at 107.1 eV in SiH4 gas (our estimate from the 107.3 eV that Ozaki et al., 2016 give for Si 2p, which we take for the doublet's centre); O 1s at 539.9 eV in H2O gas (as given by Ozaki et al., 2016).", "known_errors": "Our lab check was on OH, water and small molecules on oxides, half of them on TiO₂. r²SCAN missed 14 measured shifts between two lines of one element in one sample by 0.30 eV on average, or 11% of their mean size (HSE06 by 0.31 eV and PBEsol by 0.29 eV), and by 1.1 at most, and had the right sign in 14 of the 14 of 0.2 eV or more. It missed 4 distances between lines of unlike elements by 0.34 eV on average, or 0.16% (HSE06 by 0.26 eV and PBEsol by 0.53 eV), and by 0.5 at most. That met our own marks. It had no case like this one, with such a species on this sort of substrate, so these values' errors may be larger. On the molecules by which we chose the PAW files, r²SCAN's shifts differed on average from those of all-electron PySCF, whose whole core relaxes, by 0.18 eV for Si (7%; 6 molecules; 0.11 eV in the final-state part alone) and 0.03 eV for O (2%; 8 molecules; 0.05 eV in the final-state part alone). In tests on a few insulators and semiconductors, a line moved by 0.03 eV on average and 0.16 at most with the holes twice as far apart, at the same coverage (21 holes, in PBEsol); by 0.03 eV on average and 0.10 at most with a thicker slab (9 holes, in PBEsol); by 0.01 eV on average and 0.08 at most with a finer k-mesh (15 holes, in PBEsol); by 0.03 eV on average and 0.13 at most with a cutoff of 600 eV and exact projectors (9 holes, in r²SCAN). Between our thin slabs of one compound, the distance of the substrate's own lines from each other varies by up to about 0.4 eV (0.7 in SrTiO₃). No shift of a surface species from a free molecule was checked against measurements, and such a one also has the error of the face's vacuum level. The lines are for this coverage, and include the field of the species in the other cells. In three PBEsol tests outside metals, a quarter of the coverage moved a line by 0.14 to 0.37 eV, or 14 to 27% of the species' change to the vacuum level. A line also depends on its structure: bonds 0.02 Å shorter moved one molecule's Hf 4f by 0.22 eV.", "substrate": {"about": "Its own lines are of a hole on one atom near the clean slab's middle, which is only 5 Å under its outermost atoms, moved by their initial-state shifts to the mean of that element's atoms there.", "binding_energy_eV": {"Si 2p3/2": {"r²SCAN": 108.86, "HSE06": 108.91, "PBEsol": 108.59}, "O 1s": {"r²SCAN": 538.2, "HSE06": 538.17, "PBEsol": 538.16}}, "standard_deviation_of_those_atoms'_levels_in_r²SCAN_eV": {"Si": 0.18, "O": 0.16}, "electronic_permittivity_in_the_slab's_middle_in_r²SCAN": 2.3, "change_of_the_vacuum_level_from_the_clean_face's_in_r²SCAN_eV": 0.06}, "lines": [{"line": "Si 2p3/2", "atom": "Si1", "which_is": "Si in SiH3, bonded to 3 H, and to O of the surface", "atoms_like_it_with_itself": 1, "bond_lengths_ang": {"H": [1.48, 1.48, 1.48], "surface O": [1.64]}, "height_over_the_clean_face's_outermost_heavy_atom_ang": 0.4, "binding_energy_eV": {"r²SCAN": 107.37, "HSE06": 107.39, "PBEsol": 107.26}, "shifts": [{"from": "the substrate's own line", "eV": {"r²SCAN": -1.49, "HSE06": -1.52, "PBEsol": -1.33}, "initial-state_part_in_r²SCAN_eV": -1.65, "final-state_part_in_r²SCAN_eV": 0.16}, {"from": "free Si2H6's Si bonded to 3 H and Si", "eV": {"r²SCAN": 0.79, "HSE06": 0.79, "PBEsol": 0.64}, "initial-state_part_in_r²SCAN_eV": 0.97, "final-state_part_in_r²SCAN_eV": -0.18}], "in_r²SCAN": {"bader_charge_without_and_with_the_hole_e": [2.79, 2.15], "species'_gain_of_bader_electrons_with_the_hole": 0.23, "correction_for_the_hole's_images_already_included_eV": 2.39}}, {"line": "O 1s", "atom": "O2", "which_is": "surface O bonded to Si, and to Si of the species", "atoms_like_it_with_itself": 1, "bond_lengths_ang": {"Si": [1.61], "species Si": [1.64]}, "height_over_the_clean_face's_outermost_heavy_atom_ang": -0.4, "binding_energy_eV": {"r²SCAN": 538.08, "HSE06": 538.03, "PBEsol": 538.07}, "shifts": [{"from": "the substrate's own line", "eV": {"r²SCAN": -0.13, "HSE06": -0.14, "PBEsol": -0.09}, "initial-state_part_in_r²SCAN_eV": -0.29, "final-state_part_in_r²SCAN_eV": 0.16}], "in_r²SCAN": {"bader_charge_without_and_with_the_hole_e": [-1.63, -0.9], "correction_for_the_hole's_images_already_included_eV": 2.3}}], "agreement_of_the_functionals": {"shifts_whose_sign_they_agree_on": 2, "shifts_whose_sign_they_disagree_on": 0, "other_shifts_within_0.1_eV_of_zero_in_one_or_more": 1, "their_mean_span": "0.13 eV, or 17% of the shifts' mean size"}, "clean_face's_top_atoms'_binding_energies_in_r²SCAN_eV": ["O bonded to H and Si, 0.0 Å deep: 537.80", "O bonded to H and Si, 0.4 Å deep: 538.92", "Si bonded to 4 O, 1.7 Å deep: 108.88", "O bonded to 2 Si, 2.8 Å deep: 538.15"], "structure": {"about": "In Å, with z along the outward normal. The atoms with lines are numbered, and the rest of the species and the slab's nearest atoms follow.", "cell_ang": [[12.048, 0.0, 0.0], [-0.184, 12.041, 0.0], [0.0, 0.0, 22.0]], "atoms": ["Si1 0.00 0.00 0.00", "O2 -1.26 0.73 -0.77", "H -0.24 -1.46 0.06", "H 1.25 0.27 -0.75", "H 0.09 0.57 1.36", "Si -2.15 0.56 -2.09", "O -1.73 1.69 -3.16", "O -1.90 -0.95 -2.69", "O -3.70 0.83 -1.75", "O 2.56 -0.56 -3.30", "O 2.07 -2.68 -1.69", "O -0.06 -4.42 -1.14", "Si 0.96 -3.72 -2.20", "Si 3.16 -1.90 -2.61", "O 0.01 -2.86 -3.20"]}, "run_times": ["the ground state of a slab in VASP, in PBEsol and then r²SCAN and then HSE06, with its answer to a field (104 atoms): 965 s on 16 vCPUs (AMD EPYC).", "a core hole of a slab in VASP, in PBEsol and then r²SCAN and then HSE06, 2 runs (104 atoms): 464 to 658 s each on 16 vCPUs (AMD EPYC, Intel Xeon)."]}